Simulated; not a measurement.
{"material": "amorphous Bi₃₄Ti₇Te₅₉ oxide", "nominal_atomic_percent": {"Bi": 12.01, "O": 64.66, "Te": 20.85, "Ti": 2.47}, "how_its_cells_were_made": "The learned potential PET-MAD-S 1.6 cooled 6 melts of about 100 atoms (starting temperature 3500 to 4100 K) at 77 to 90 K/ps, with its pressure corrected to DFT's, to 45% of their starting temperature, and then to 300 K in a few ps. VASP, in r²SCAN+rVV10 without spin, then relaxed each glass's atoms and volume at 0 K. Springs kept the hot anions from pairing. So fast a quench leaves more disorder than a real glass has, and the composition may really crystallise or unmix.", "cell": "Number 3 of 6. One cell's values scatter about the glass's.", "atoms_in_the_cell": {"Bi": 12, "O": 64, "Te": 21, "Ti": 2}, "structure": {"method": "A learned potential's quench, last relaxed in r²SCAN+rVV10 by our DFT code.", "cubic_cell_side_angstrom": 11.697, "positions_angstrom": {"Bi": [[7.34, 10.8, 7.52], [4.54, 8.42, 9.06], [6.55, 10.5, 0.16], [10.03, 9.26, 1.28], [1.0, 10.77, 7.25], [6.88, 5.63, 1.9], [2.58, 3.76, 0.95], [0.97, 2.55, 9.48], [10.12, 2.12, 6.25], [10.25, 4.59, 0.72], [0.43, 6.57, 7.26], [3.24, 8.39, 5.63]], "O": [[8.95, 8.37, 3.66], [10.86, 10.0, 7.88], [2.0, 9.66, 8.87], [8.06, 8.55, 0.28], [11.17, 9.68, 11.03], [1.38, 4.78, 6.39], [8.72, 11.14, 0.77], [4.45, 6.25, 5.81], [9.23, 10.99, 9.69], [1.26, 8.99, 6.17], [0.32, 1.07, 3.75], [10.28, 5.68, 2.63], [2.39, 7.19, 4.16], [3.39, 8.26, 10.92], [2.44, 2.66, 10.95], [6.57, 8.41, 6.95], [5.77, 1.97, 5.65], [3.26, 10.15, 4.15], [10.35, 11.01, 2.68], [6.1, 10.85, 5.62], [9.33, 7.65, 6.38], [8.12, 3.4, 8.65], [6.6, 0.3, 10.19], [0.77, 4.88, 0.21], [4.56, 10.06, 1.59], [5.17, 11.51, 7.95], [6.1, 4.54, 7.31], [11.67, 8.58, 3.04], [0.74, 2.75, 1.75], [0.58, 5.33, 9.19], [3.63, 3.95, 5.36], [3.55, 4.34, 8.41], [10.52, 4.02, 7.28], [5.68, 2.4, 8.47], [5.92, 6.83, 0.12], [0.77, 1.91, 6.22], [4.3, 1.76, 1.28], [5.05, 0.31, 3.57], [5.43, 6.47, 9.01], [4.78, 5.34, 3.07], [7.09, 6.45, 5.01], [7.41, 10.47, 2.82], [1.97, 0.51, 9.2], [8.23, 3.41, 5.84], [8.51, 10.21, 5.5], [10.02, 1.7, 1.6], [4.1, 10.74, 10.33], [7.02, 1.2, 1.36], [11.43, 1.14, 10.84], [2.58, 6.92, 7.35], [6.34, 8.93, 10.11], [8.22, 5.65, 0.13], [2.93, 1.43, 4.37], [1.85, 7.63, 1.42], [8.18, 4.05, 2.95], [7.93, 1.11, 7.22], [3.39, 5.68, 11.68], [10.62, 1.34, 8.38], [11.3, 6.89, 4.84], [10.4, 3.55, 10.14], [10.64, 6.54, 11.4], [10.62, 3.41, 4.37], [11.56, 7.78, 9.19], [6.11, 3.87, 0.97]], "Te": [[5.26, 4.84, 4.82], [7.2, 9.46, 4.39], [4.63, 0.5, 5.48], [1.4, 2.53, 4.57], [5.32, 4.51, 9.05], [2.21, 10.74, 10.4], [9.42, 4.84, 4.17], [7.57, 6.85, 6.76], [7.43, 7.22, 10.76], [9.56, 4.56, 8.8], [0.09, 0.98, 1.82], [4.96, 0.92, 9.49], [0.73, 6.49, 10.7], [10.39, 8.61, 4.9], [9.69, 1.13, 10.02], [10.21, 9.17, 9.47], [3.53, 11.2, 2.62], [0.88, 6.9, 3.09], [3.7, 7.31, 0.83], [5.79, 2.42, 2.16], [8.68, 0.43, 2.46]], "Ti": [[3.05, 5.13, 6.76], [7.04, 2.7, 6.97]]}}, "density": {"method": "The volume that VASP's r²SCAN+rVV10 gave after the learned potential's quench.", "known_error": "It was 4% from the measured density (root mean square) in 45 oxide glasses and dense films.", "g_per_cm3": 6.54}, "thermal_conductivity": {"method": "Calculated by the harmonic theory of Allen and Feldman, in r²SCAN+rVV10 without spin, by our plane-wave PAW DFT code. That relaxed the cell's atoms again at its volume, to 0.003 eV/Å, and found its force constants by perturbation theory, at 500 eV and Γ. They were interpolated to 4×4×4 wavevectors, with the long-ranged forces of the Born charges. A mode's diffusivity sums its couplings to the others by the heat flux, and we gave that sum's delta function a Gaussian's standard deviation of 0.88 meV, which is four spacings of the lower half of the modes. The modes have Bose–Einstein statistics, and the structure is frozen at every temperature. Anharmonicity, the long free paths of sound waves, any electrons' heat and a film's interfaces are left out.", "known_error": "It usually reads low, and it failed its check on films. For about 55 bulk oxide glasses at room temperature, it gave a median 0.8 of the measured value, and 0.65 to 1.1 for eight in ten. About a quarter of those were measured as diffusivities, which we multiplied by our own heat capacities. For 19 oxide and nitride films the median was 0.8 too, but that range was 0.5 to 1.6, and it predicted the changes between one laboratory's films no better than assuming none. In–Zn and In–Ga–Zn oxides read 0.45 to 0.75, and no oxide of Hf or Zr could be checked. Other temperatures are nearly unchecked, and the cold values can be much lower still, as Si₃N₄'s was at 100 K.", "cautions": ["Some of these results are doubtful; see the notes after them."], "at_300_k_w_per_m_k": 0.482, "along_x_y_and_z_at_300_k_w_per_m_k": [0.505, 0.491, 0.451], "by_temperature_w_per_m_k": {"100 K": 0.28, "150 K": 0.357, "200 K": 0.413, "250 K": 0.453, "300 K": 0.482, "400 K": 0.519, "500 K": 0.539, "600 K": 0.551}, "notes_on_the_results": {"cautions": ["In this cell, some interpolated modes away from Γ are imaginary, and are left out."]}}, "dielectric_response": {"method": "Perturbation theory in r²SCAN+rVV10 by our DFT code, on a shifted 2×2×2 mesh, with the ions' part from the harmonic modes at Γ. One soft mode can dominate that part in a cell.", "known_error": "These weren't themselves checked against measurements. In 356 oxide cells both constants were a median 2% above those of a method in VASP, whose static constant erred by about 25% against measured oxides. That one was 1.6 to 1.8 times too high for five of nine films with much La or Zr, and only 0.4 to 0.6 of the four highest measured constants, those of Nb₂O₅, SrTa₂O₆, LaLuO₃ and a bismuth borate.", "electronic_dielectric_constant": 4.79, "static_dielectric_constant": 26.4, "mean_born_charges_e": {"Bi": 4.34, "O": -2.31, "Te": 4.13, "Ti": 4.63}}, "run_times": ["r²SCAN+rVV10 relaxation, perturbation theory with a field and Allen–Feldman sums in our DFT code (99 atoms): 869 s on 16 vCPUs (AMD EPYC)."]}